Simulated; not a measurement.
{"fragment": "CCCHO", "formula": "C3HO", "face": "Mo(110)", "about": "Part of a network of reactions for the thermal atomic layer deposition of Mo on itself. The slab was cut from the crystal at rev-vdW-DF2's lattice (a = 3.149 Å), and is 6.7 Å thick, with its lowest 50% of atoms held. In rev-vdW-DF2's tests of this slab with Cl, CO and an adatom, a finer k-mesh than the energies' moved an energy of adsorption by up to 0.03 eV (1.5%), a wider cell (where the site was the same) by 0.02 eV (0.8%), and more held layers by 0.02 eV (0.9%), where the percentages are of those energies' mean size. ", "method": "Plane-wave PAW DFT. rev-vdW-DF2 made the structures and vibrations, from starts that learned potentials proposed, and r²SCAN+rVV10, optB88-vdW and RPBE are single points on those structures. optB88-vdW is close kin to rev-vdW-DF2, so their agreement shows little, and RPBE has no dispersion, so it binds large fragments too weakly. A star marks what is adsorbed. Each fragment is alone in its cell on a clean face, where a film that grows is crowded and rough. Energies are electronic, with no zero-point energy unless they say so. The slab is Mo64, with its lowest 32 atoms held, in a cell of 1.12 nm² by 22.5 Å, with a dipole correction. Its k-mesh is 2×2 shifted for structures and 3×3 for energies, which are extrapolated from a Gaussian smearing of 0.2 eV. Each energy had a search for lower electronic states. rev-vdW-DF2's also tested for a magnet, and the other methods have spin only where it found one. Free molecules and solids were relaxed in rev-vdW-DF2 too, in cells and meshes of their own, and each method has one cutoff for them and the slab. Atoms count as bonded within 1.22 times the sum of their covalent radii plus 0.1 Å, and hollows of different stacking aren't told apart. Wavenumbers are with the slab held still, so by the reduced mass the stretch of a bond to one of its atoms is too low, by up to about half where that atom is much the lighter.", "search": "The learned potential PET-MAD relaxed 112 starts, which were made by docking it at random sites. It then tried 64 changes to the lowest. Another learned potential relaxed 144 more starts. DFT relaxed 5 of the proposed structures.", "known_errors": ["Against 9 binding energies of H, O and small molecules on Ru, Rh and Ir, derived from measurements, the mean absolute error was 0.33 eV (29% of the mean size) in rev-vdW-DF2, 0.49 (43%) in r²SCAN+rVV10, 0.33 (29%) in optB88-vdW and 0.29 (25%) in RPBE. In rev-vdW-DF2, all of them were too strong. RPBE's error is mostly that of NH₃ and two alkanes, which it binds too weakly or not at all. In rev-vdW-DF2, 7 differences between them of over 0.2 eV (0.61 on average) were 25% off, and 100% had the right sign. So rev-vdW-DF2 missed our pass mark (0.2 eV and 25%, with differences under 50% off and 85% right in sign). Trends between faces are barely tested. No measured case had a halogen, a precursor or a large ligand, or was on Mo or a compound.", "A random 75 early fragments were searched again, about three times as hard and from another seed. In rev-vdW-DF2 that found a state over 0.1 eV lower (3% of a mean formation energy) in 6 of them, by at most 0.8 eV. The larger ones among them had had about 50 to 65 starts on PET-MAD, where later ones have 112."], "formation_energy_eV": {"reaction": "3 CH4(g) + H2O(g) → CCCHO* + 6.5 H2(g)", "rev-vdW-DF2": 2.25, "r²SCAN+rVV10": 2.56, "optB88-vdW": 2.26, "RPBE": 3.6, "range": "1.35 eV, 51% of their mean size (0.31 eV without RPBE)", "signs": "agree"}, "in_rev-vdW-DF2": {"bonded": "C to 3 Mo; C to 2 Mo (×2); O to 2 Mo", "bonds_to_the_slab_Å": {"C1–Mo(s)": [2.01, 2.24, 2.26], "C2–Mo(s)": [2.19, 2.22], "C3–Mo(s)": [2.39, 2.69], "O5–Mo(s)": [2.14, 2.2]}, "own_bonds_Å": {"C1–C2": 1.39, "C2–C3": 1.42, "C3–H4": 1.1, "C3–O5": 1.39}, "bader_charge_e": -1.84, "bader_charges_e": {"C1": -0.74, "C2": -0.45, "C3": 0.36, "H4": 0.08, "O5": -1.09}, "work_function_eV": {"clean": 4.84, "with_it": 4.79}, "d_band_centre_of_the_bonded_atoms_when_clean_eV": -0.21, "largest_move_of_a_slab_atom_Å": 0.15, "wavenumbers_cm-1": "213 237 292 332 408 446 482 522 642 773 973 1079 1269 1412 3032", "poses_and_their_eV_above_it_on_the_structures_mesh": [["C to 3 Mo; C to 2 Mo (×2); O to 2 Mo", 0.0], ["C to 3 Mo (×3); O to 3 Mo", 0.19], ["C to 3 Mo; C to 2 Mo; C to 1 Mo; O to 3 Mo", 0.24], ["C to 3 Mo; C to 2 Mo; C to 1 Mo; O to 2 Mo", 0.35], ["C to 3 Mo; C to 2 Mo; C to 1 Mo; O to 2 Mo", 0.38]], "structure_Å": "C1 0.00 0.00 1.38; C2 -0.03 -1.35 1.67; C3 0.99 -2.25 2.04; H4 1.70 -2.05 2.85; O5 0.82 -3.60 1.75; Mo(s) -1.50 -1.07 0.07; Mo(s) 1.41 -1.08 0.01; Mo(s) 0.34 1.51 0.09; Mo(s) 2.20 -3.71 0.12; Mo(s) -0.59 -3.64 0.07"}, "run_times": ["a search for a fragment's poses with the learned potential PET-MAD (69 atoms): 179 s on 16 vCPUs (AMD EPYC).", "relaxations with a learned potential, and not DFT (69 atoms): 19 s on one shared H100.", "rev-vdW-DF2 relaxation of a slab, 6 runs (64 to 69 atoms): 29 to 144 s each on 16 vCPUs (AMD EPYC).", "rev-vdW-DF2 single point on a slab, with a search for lower electronic states, 3 runs (64 to 69 atoms): 19 to 378 s each on 16 vCPUs (AMD EPYC).", "r²SCAN+rVV10 single point on a slab, with a search for lower electronic states, 2 runs (64 to 69 atoms): 123 to 227 s each on 16 vCPUs (AMD EPYC).", "optB88-vdW single point on a slab, with a search for lower electronic states, 2 runs (64 to 69 atoms): 37 to 74 s each on 16 vCPUs (AMD EPYC).", "RPBE single point on a slab, with a search for lower electronic states, 2 runs (64 to 69 atoms): 32 to 63 s each on 16 vCPUs (AMD EPYC).", "rev-vdW-DF2 force constants of an adsorbate by finite differences in the DFT code (69 atoms): 535 s on 16 vCPUs (AMD EPYC)."]}